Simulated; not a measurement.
{"formula": "Sc3PtCu2", "space_group": "P-3m1", "property": "plasma frequency and Fermi velocity", "method": {"name": "r²SCAN", "program": "The DFT code and BoltzTraP2 26.3.1", "known_error": "In our tests on 28 metals, its plasma frequencies missed the measured ones by 13% in the median and were mostly too high, most of all in the magnets Fe and FeSn, at 1.7 and 2.6 times the measured."}, "notes": ["BoltzTraP2 interpolated the bands from 2114 irreducible k-points. The sums over the Fermi surface are at 300 K, without spin–orbit coupling. The plasma frequency is Drude's, unscreened. All electrons are taken to have one mean free path λ, which isn't calculated. Correlations that make electrons heavier are left out."], "structure": {"cell": {"a": 4.595, "c": 11.285}, "sites": [["Sc", "2c", 0, 0, 0.2489], ["Sc", "2d", "1/3", "2/3", 0.0834], ["Sc", "2d", "1/3", "2/3", 0.5843], ["Pt", "2d", "1/3", "2/3", 0.3355], ["Cu", "1a", 0, 0, 0], ["Cu", "1b", 0, 0, 0.5], ["Cu", "2d", "1/3", "2/3", 0.8393]], "relaxed_in": "r²SCAN", "starting_structure": "a calculated one from the Alexandria database"}, "values": {"plasma_frequency_eV": 4.19, "rms_fermi_velocity_1e5_m_per_s": 4.32, "resistivity_times_mean_free_path_1e-16_ohm_m2": 12.7, "lowest_plasma_frequency_eV": 4.17, "highest_plasma_frequency_eV": 4.25, "resistivity_times_mean_free_path_along_best_axis_1e-16_ohm_m2": 12.4, "resistivity_times_mean_free_path_along_worst_axis_1e-16_ohm_m2": 12.9}, "ground_state": {"method": "r²SCAN", "program": "dft", "energy_above_hull_meV_per_atom": 0, "magnetic_order": "none"}, "notes_on_the_results": {"notes": ["The plasma frequency is 4.17 eV in the ab plane and 4.25 along c, with a root mean square of 4.19. On their own k-mesh, these sums have 0.62 states per eV and atom at the Fermi level.", "The resistivity times λ is 12.9 × 10⁻¹⁶ Ω m² in the ab plane and 12.4 along c, with a harmonic mean of 12.7."]}, "run_times": {"this_property": ["r²SCAN single point with band energies (12 atoms, 243 k-points, bands at 50 k-points): 19 s on 4 vCPUs (AMD EPYC).", "r²SCAN single point with band energies, 10 runs (12 atoms, 243 k-points): from 12 s (bands at 119 k-points) to 34 s (bands at 320 k-points) on 16 vCPUs (AMD EPYC), summing to 3.9 min.", "BoltzTraP2, band interpolation and Boltzmann transport, 5 runs (12 atoms, 8 bands): from 3 s (50 irreducible k-points) to 30 s (2,114 irreducible k-points) on 4 vCPUs (AMD EPYC), summing to 49 s.", "Together these used 67 vCPU-minutes."]}}